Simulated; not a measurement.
{"formula": "CsMnPuS3", "space_group": "Cmcm", "property": "effective masses", "method": {"name": "r²SCAN+rVV10 without spin–orbit coupling or phonons, as the bare bands' conductivity masses, averaged over each edge's carriers at 300 K", "program": "The DFT code and BoltzTraP2 26.3.1", "known_error": "We have no test on magnets or on f bands, whose masses depend strongly on the functional."}, "notes": ["A carrier's mass is the harmonic mean over directions.", "The distance to the next band is the least at one k-point, among the states within 0.1 eV of the edge.", "A density-of-states mass is that of one band with both spins which would hold as many carriers.", "The moments are held in their order, which a real crystal may have lost at 300 K. Another order, even of nearly the same energy, can halve or double a heavy mass.", "Values are capped at 50 mₑ. A heavier mass is only rough, and the interpolation's noise can make it far too light.", "In reality an actinide's 5f bands are much changed by spin–orbit coupling and by correlation, which are left out, so the figures for any edge that is made of them are only a rough guide.", "Coordinates of k are in the reciprocal axes of the conventional cell.", "The remaining notes are on the crystal's structure and ground state.", "A partly filled 5f shell has several states in r²SCAN, and a calculation can end in one that is up to 0.1 eV per atom above the lowest, with another gap and another ranking of the magnetic orders.", "r²SCAN puts the filled 5f levels of plutonium too high and the empty ones too low, so the real gap may be much wider than r²SCAN's.", "The ground state's two gaps alone don't show whether spin–orbit coupling has inverted the bands.", "With spin–orbit coupling a gap in r²SCAN+rVV10 is usually too narrow, unless the bands are inverted, so it needn't be nearer the real one than the gap without.", "r²SCAN+rVV10 can choose the wrong magnetic order, or give one to a crystal that really has none."], "caution": "Some of these results are doubtful; see the notes after them.", "values": {"electron_mass_mₑ": 1.2, "electron_masses_by_direction_mₑ": {"along c": 0.54, "along a": 2.0, "along b": 22}, "electron_density_of_states_mass_mₑ": 1.8, "effective_density_of_conduction_states_at_300_K_per_cm3": 6.2e+19, "conduction_bottom_at": "near k = (0.54, 0, 0)", "distance_to_the_next_conduction_band_of_its_spin_eV": 0.04, "distance_to_the_conduction_bottom_of_the_other_spin_eV": 1.43, "hole_mass_mₑ": 1.2, "hole_masses_by_direction_mₑ": {"along a": 0.45, "along c": 3.6, "along b": "over 50"}, "hole_density_of_states_mass_mₑ": 1.7, "effective_density_of_valence_states_at_300_K_per_cm3": 5.8e+19, "valence_top_at": "Γ", "distance_to_the_next_valence_band_of_its_spin_eV": 0.0, "distance_to_the_valence_top_of_the_other_spin_eV": 0.72}, "structure": {"cell": {"a": 4.14, "b": 15.112, "c": 10.758}, "sites": [["Cs", "4c", 0, 0.2619, 0.25], ["Mn", "4c", 0, 0.5388, 0.25], ["Pu", "4a", 0, 0, 0], ["S", "4c", 0, 0.9508, 0.25], ["S", "8f", 0, 0.3834, 0.5595]], "relaxed_in": "r²SCAN+rVV10", "starting_structure": "a calculated one from the Alexandria database"}, "ground_state": {"method": "r²SCAN+rVV10", "program": "dft", "energy_above_hull_meV_per_atom": 11, "magnetic_order": "ferrimagnetic"}, "notes_on_the_results": {"notes": ["Spin–orbit coupling, which is left out, takes much of r²SCAN+rVV10's gap, so the real masses may be far from these, and even several times lighter.", "Holes, whose edge lies at Γ: 0.45 mₑ along a, 3.57 along c and 110 along b, with a harmonic mean of 1.18. Their density-of-states mass, that of one band with both spins which would hold as many carriers as all their valleys do, is 1.74 mₑ. At the edge's own wavevector, the next band of its spin lies 0.10 eV lower. Among the states within 0.1 eV of the edge, that vertical distance falls to zero. The other spin's edge lies about 0.72 eV lower.", "HSE06 puts the conduction bottom at zone-boundary point k = (0.5, 0.5, 0), so the electrons' masses may differ from these.", "The gap of these bands, 0.57 eV, is well under HSE06's, 1.71, so their edges may be other states than the real ones, or have other shapes.", "The real crystal may be a metal, without these band edges.", "The remaining notes are on the crystal's structure and ground state.", "The ground state's moments on plutonium are the spins alone, without the orbital moments that spin–orbit coupling brings. The real moments on plutonium, and their order, may be quite different, or they may vanish."]}, "run_times": {"this_property": ["r²SCAN+rVV10 single point with band energies, 5 runs (12 atoms, 144 k-points, spin-polarised): from 58 s (bands at 42 k-points) to 2.8 min (bands at 320 k-points) on 16 vCPUs (Intel Xeon), summing to 9.8 min.", "BoltzTraP2, band interpolation and Boltzmann transport (12 atoms, 11 bands, 488 irreducible k-points): 5 s on 4 vCPUs (Intel Xeon).", "Together these used 2.6 vCPU-hours."]}}